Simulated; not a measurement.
{"formula": "Nb2Ru5Si", "space_group": "Pbam", "property": "Mössbauer parameters", "of": {"nucleus": "99Ru"}, "method": {"name": "r²SCAN", "program": "dft", "known_error": "In our tests its isomer shifts missed 11 measured ones by 0.06 mm/s on average, of a range of 1.9."}, "notes": ["The parameters are for atoms at rest. Velocities are for the γ ray of 89.4 keV. The coupling is eQVzz, for the excited level's tabulated quadrupole moment Q of +231 mb (Stone, IAEA, INDC(NDS)-0833, 2021). A site's number counts its element's sites in the structure's order.", "The isomer shift is against Ru metal, from the density at the nucleus by a straight line that is fitted to the measured shifts of 11 sites. Four of those are complex ions, which we calculated in salts of our own choice. We haven't compared this nucleus's calculated couplings with measured ones."], "values": {"sites": {"Ru1": {"isomer_shift_mm_per_s": -0.16, "quadrupole_coupling_mm_per_s": 0.71, "Vzz_1e21_V_per_m2": 9.23, "asymmetry": 0.03, "Vzz_axis": "at 52° to its shortest bond (to Nb)"}, "Ru2": {"isomer_shift_mm_per_s": -0.15, "quadrupole_coupling_mm_per_s": -0.23, "Vzz_1e21_V_per_m2": -2.97, "asymmetry": 0.15, "Vzz_axis": "along c"}, "Ru3": {"isomer_shift_mm_per_s": -0.08, "quadrupole_coupling_mm_per_s": 0.45, "Vzz_1e21_V_per_m2": 5.84, "asymmetry": 0.58, "Vzz_axis": "at 51° to its shortest bond (to Si)"}}, "mean_isomer_shift_mm_per_s": -0.13}, "structure": {"cell": {"a": 5.367, "b": 10.42, "c": 4.081}, "sites": [["Nb", "4g", 0.165, 0.1392, 0], ["Ru", "2b", 0, 0, 0.5], ["Ru", "4g", 0.176, 0.3934, 0], ["Ru", "4h", 0.0958, 0.7413, 0.5], ["Si", "2d", 0, 0.5, 0.5]], "relaxed_in": "r²SCAN", "starting_structure": "a guess, made by putting other elements into another crystal's structure, and relaxing or resizing it with learned potentials"}, "ground_state": {"method": "r²SCAN", "program": "dft", "energy_above_hull_meV_per_atom": 0, "magnetic_order": "none"}, "notes_on_the_results": {"notes": ["By Löwdin's projections, Ru1's d orbitals hold 7.33 electrons, and dxy + dx²−y² − (dxz + dyz)/2 − dz² is +0.06, with z along the axis of Vzz; Ru2's d orbitals hold 7.38 electrons, and dxy + dx²−y² − (dxz + dyz)/2 − dz² is −0.01, with z along the axis of Vzz; Ru3's d orbitals hold 7.31 electrons, and dxy + dx²−y² − (dxz + dyz)/2 − dz² is +0.08, with z along the axis of Vzz. These counts move charge from anions to cations, so they compare only between sites with like neighbours, and to about 0.03 electron. A positive imbalance makes Vzz more positive, but uneven p orbitals, which aren't counted, often outweigh it."]}, "run_times": {"this_property": ["r²SCAN single point with electric field gradients, 2 runs (16 atoms): 14 s (378 k-points) and 24 s (768 k-points) on 16 vCPUs (AMD EPYC).", "r²SCAN single point (16 atoms, 378 k-points): 18 s on 16 vCPUs (AMD EPYC).", "Together these used 15 vCPU-minutes."]}}